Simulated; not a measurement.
{"formula": "ScZrMoO6", "space_group": "P4_2nm", "property": "band gap and magnetic moments under pressure", "method": {"name": "r²SCAN+U (U = 2.7 eV on Mo), from cells of slightly less and more volume with the shape and atoms relaxed, at 0 K", "program": "dft", "known_error": "In our tests of r²SCAN on nine mostly stiff crystals without moments, the gap's dE/d ln V was on average 1.0 eV from the measured one and its dE/dP 7 meV per GPa, though a soft crystal's error per GPa can be many times that, and those tests say nothing of a magnet's slopes."}, "notes": ["The remaining notes are on the crystal's structure and ground state.", "The gap in r²SCAN+U may be too narrow, but a U on Mo or W can also open a gap in a crystal that is really a metal.", "r²SCAN+U can choose the wrong magnetic order, or give one to a crystal that really has none.", "A U can give moments to a compound with one d electron that really has none, as it does the metal SrVO₃, and VO₂, whose ions really pair."], "values": {"gap_slope_with_pressure_meV_per_GPa": -6.1, "gap_slope_with_log_volume_eV": 1.28, "least_direct_gap_slope_with_log_volume_eV": 1.28, "log_moment_slope_with_log_volume": 0.44, "hydrostatic_bulk_modulus_GPa": 210}, "structure": {"cell": {"a": 4.751, "c": 9.599}, "sites": [["Sc", "2a", 0, 0, 0], ["Zr", "2a", 0, 0, 0.3408], ["Mo", "2a", 0, 0, 0.6703], ["O", "4c", 0.1926, 0.1926, 0.8297], ["O", "4c", 0.1921, 0.1921, 0.509], ["O", "4c", 0.2143, 0.2143, 0.1713]], "relaxed_in": "r²SCAN+U (U = 2.7 eV on Mo)", "starting_structure": "a calculated one from the Alexandria database"}, "ground_state": {"method": "r²SCAN+U", "program": "dft", "energy_above_hull_meV_per_atom": 57, "band_gap_eV": 1.7, "magnetic_order": "antiferromagnetic"}, "notes_on_the_results": {"notes": ["With 2% less and more volume (steps of 0.02 in ln V), and the shape and atoms relaxed, in the same magnetic order, the pressure changes by +4.39 and −4.00 GPa, which is a bulk modulus of 210 GPa. Each 1% of volume changes a by 0.38% and c by 0.24%.", "The r²SCAN+U gap changes by −24 meV when squeezed and by +27 meV when stretched, so dE/d ln V is 1.28 eV and dE/dP is −6.1 meV per GPa.", "The gap stays direct, so the least direct gap has nearly the same slope.", "The integral of the spin density's size, which is 0.13 μB per atom, changes by −0.85% when squeezed and by +0.92% when stretched, so d ln m/d ln V is 0.44."]}, "run_times": {"this_property": ["r²SCAN+U relaxation in a fixed cell, 7 runs (36 atoms, 90 k-points, spin-polarised): from 52 s (3 steps) to 2.4 min (7 steps) on 16 vCPUs (AMD EPYC), summing to 13 min.", "r²SCAN+U single point with band energies, 3 runs (36 atoms, 90 k-points, bands at 81 k-points, spin-polarised): 1.9 to 2.2 min each on 16 vCPUs (AMD EPYC), summing to 6.2 min.", "Together these used 5.0 vCPU-hours."]}}